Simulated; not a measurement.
{"formula": "VMnCoIr", "space_group": "Pmmm", "property": "Mössbauer parameters", "of": {"nucleus": "193Ir"}, "method": {"name": "r²SCAN", "program": "dft", "known_error": "These runs use the DFT code's usual PAW data, as the ground state did."}, "notes": ["The hyperfine field rests on the calculated magnetic order, leaves out its orbital and dipolar parts, which can be as large, and isn't given as a value. It has hardly been tested at this nucleus, and may be several times off.", "Spin–orbit coupling is left out, which can move the gradients at and beside Ir. In our tests it moved some heavy elements' by next to nothing, and Bi's in Bi₂Se₃ by over half.", "The gradients are those of the magnetic state, whose order, uneven filling of the orbitals or slight distortion can give a site a gradient or an asymmetry that the structure's symmetry forbids.", "The remaining notes are on the crystal's structure and ground state.", "r²SCAN puts the magnetic metals Cr, Fe and Co too low in energy beside many of their compounds, so one that has been made can seem unstable, most of all where that element is among its competing phases.", "r²SCAN can give a metal moments that are too large, or that the real one lacks, and can choose the wrong order."], "caution": "The crystal's structure or ground state is in some doubt; see the notes after the results.", "values": {"sites": {"Ir": {"isomer_shift_mm_per_s": 1.52, "quadrupole_splitting_mm_per_s": 1.84, "Vzz_1e21_V_per_m2": 10.9, "asymmetry": 0.76, "Vzz_axis": "along a", "contact_hyperfine_field_T": null}}}, "structure": {"cell": {"a": 2.979, "b": 4.14, "c": 4.24}, "sites": [["V", "1a", 0, 0, 0], ["Mn", "1g", 0, 0.5, 0.5], ["Co", "1d", 0.5, 0, 0.5], ["Ir", "1f", 0.5, 0.5, 0]], "relaxed_in": "r²SCAN", "starting_structure": "a calculated one from the Alexandria database"}, "ground_state": {"method": "r²SCAN", "program": "dft", "energy_above_hull_meV_per_atom": 62, "magnetic_order": "ferromagnetic"}, "notes_on_the_results": {"notes": ["The parameters are for atoms at rest. Velocities are for the γ ray of 73 keV. The splitting has the sign of eQVzz, for the ground level's tabulated quadrupole moment Q of +751 mb (Stone, IAEA, INDC(NDS)-0833, 2021).", "At Ir the calculation gives a contact hyperfine field of −66.0 T, counted as positive along the crystal's net spin moment.", "By Löwdin's projections in the DFT code, Ir's d orbitals hold 8.02 electrons, and dxy + dx²−y² − (dxz + dyz)/2 − dz² is +0.03, with z along the axis of Vzz. These counts move charge from anions to cations, so they compare only between sites with like neighbours, and to about 0.03 electron. A positive imbalance makes Vzz more positive, but uneven p orbitals, which aren't counted, often outweigh it.", "The isomer shift is against Ir metal, from the density at the nucleus by a straight line that is fitted to the measured shifts of 7 sites. So few sites make the known error itself unsure, and five of them are complex ions, which we calculated in salts of our own choice.", "The remaining notes are on the crystal's structure and ground state.", "The crystal's relaxation moved far from the starting structure."]}, "run_times": {"this_property": ["r²SCAN single point with electric field gradients (4 atoms, 18,772 k-points, spin-polarised): 3.2 min on 16 vCPUs (Intel Xeon).", "r²SCAN single point with electric field gradients on a coarser k-mesh as a check (4 atoms, 7,280 k-points, spin-polarised): 95 s on 16 vCPUs (Intel Xeon).", "r²SCAN single point (4 atoms, 3,872 k-points, spin-polarised): 41 s on 16 vCPUs (AMD EPYC).", "Together these used 88 vCPU-minutes."]}}